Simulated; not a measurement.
{"formula": "Co2Ni3", "space_group": "I4/mmm", "property": "Bader charges", "method": {"name": "r²SCAN, with Bader's analysis of the density", "program": "our DFT code", "known_error": "In our tests on over 100 crystals, our DFT code's and VASP's mean charges of an element differed by 0.01 e in the median, and by about 0.3 e at most, in perchlorates, where our DFT code's match a calculation with all the electrons."}, "notes": ["Sites are numbered by element in the order of the structure's list, and are given only where an element's atoms differ by 0.05 e or more.", "A Bader charge is not an oxidation state: in a salt it's usually smaller, and in an alloy it also counts how the atoms share the space.", "Our own script averages the atoms' charges, and gives any maximum of the density on a bond between two like atoms of a non-metal or metalloid to those atoms.", "Electrons between the atoms, as in an electride, count as an atom's unless the density has a maximum there.", "The remaining notes are on the crystal's structure and ground state.", "r²SCAN puts the magnetic metals Cr, Fe and Co too low in energy beside many of their compounds, so one that has been made can seem unstable, most of all where that element is among its competing phases.", "r²SCAN can give a metal moments that are too large, or that the real one lacks, and can choose the wrong order."], "structure": {"cell": {"a": 2.442, "c": 17.765}, "sites": [["Co", "4e", 0, 0, 0.3991], ["Ni", "2a", 0, 0, 0], ["Ni", "4e", 0, 0, 0.2]], "relaxed_in": "r²SCAN", "starting_structure": "a calculated one from the Alexandria database"}, "values": {"mean_charges_e": {"Co": 0.15, "Ni": -0.1}, "charges_of_unlike_sites_e": {"Ni1": -0.14, "Ni2": -0.08}, "mean_basin_volumes_Å3": {"Co": 10.4, "Ni": 10.7}}, "ground_state": {"method": "r²SCAN", "program": "our DFT code", "energy_above_hull_meV_per_atom": 8, "magnetic_order": "ferromagnetic"}, "run_times": {"this_property": ["Our DFT code, r²SCAN single point with Bader charges (5 atoms, 1,600 k-points, spin-polarised): 42 s on 4 vCPUs (AMD EPYC)."]}}